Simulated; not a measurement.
{"series": "The resistivity of foreign atoms on the Si site of Rh2Si", "what_changes": "the foreign element", "about": "These values are gathered from the members' own records, and the series may have further members that aren't given here. A pair of members is compared in the methods that have both. The methods disagree on it if two put it in opposite orders, each by more than any stated margin, and it's otherwise too close to tell if one is within that margin. Signs are counted likewise. A percentage is null where the mean size is within the margin. Agreement between methods doesn't show that they're right.", "quantities": [{"quantity": "the added resistivity in the dilute limit, in µΩ·cm per at.%, as a mean over directions", "methods_and_checks": ["The cold residual resistivity of a lone relaxed defect, by plane-wave PAW DFT, with no spin–orbit coupling. This method passed its lab check on elemental metals. The main method differed from the measured residual resistivities of 67 solutes and vacancies, in 12 elemental metals, by 30% on average, where our limit for passing is 35%. The 6 vacancies were off by a factor of 1.6 on average (5 too high), and the 12 solutes in cobalt by a factor of 1.6 on average (11 too low). The worst was a magnetic solute, too low by a factor of 4.9 in r²SCAN, but within a quarter in three other functionals. The main method differed from 6 less certain values, among them Ru's only two, by a factor of 2.3 on average. We found no measurement for Rh, Ir or a compound."], "members": [{"member": "C bound to a vacancy on the Si site", "r²SCAN": 37.7, "PBEsol": 35.6, "RPBE": 37.0, "LAK": 40.2}, {"member": "N bound to a vacancy on the Si site", "r²SCAN": 53.6, "PBEsol": 50.9, "RPBE": 53.1, "LAK": 56.9}, {"member": "O bound to a vacancy on the Si site", "r²SCAN": 63.5, "PBEsol": 60.5, "RPBE": 63.5, "LAK": 67.7}, {"member": "Cl", "r²SCAN": 45.8, "PBEsol": 43.0, "RPBE": 45.1, "LAK": 49.1}], "agreement": {"margin": 0.1, "all methods": {"on_each_member's_sign": {"agree": 4, "disagree": 0}, "on_each_pair's_order": {"agree": 6, "disagree": 0}}, "PBEsol against r²SCAN": {"on_each_member's_sign": {"agree": 4, "disagree": 0}, "on_each_pair's_order": {"agree": 6, "disagree": 0}, "mean_difference": -2.65, "mean_absolute_difference_as_percent_of_the_mean_size": 5.3, "mean_absolute_difference_in_changes_between_members_as_percent_of_their_mean_size": 3.3}, "RPBE against r²SCAN": {"on_each_member's_sign": {"agree": 4, "disagree": 0}, "on_each_pair's_order": {"agree": 6, "disagree": 0}, "mean_difference": -0.475, "mean_absolute_difference_as_percent_of_the_mean_size": 0.9, "mean_absolute_difference_in_changes_between_members_as_percent_of_their_mean_size": 2.7}, "LAK against r²SCAN": {"on_each_member's_sign": {"agree": 4, "disagree": 0}, "on_each_pair's_order": {"agree": 6, "disagree": 0}, "mean_difference": 3.33, "mean_absolute_difference_as_percent_of_the_mean_size": 6.6, "mean_absolute_difference_in_changes_between_members_as_percent_of_their_mean_size": 6.0}}}]}